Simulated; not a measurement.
{"formula": "TiV2B2", "space_group": "P4/mbm", "property": "Bader charges", "method": {"name": "r²SCAN, with Bader's analysis of the density", "program": "our DFT code", "known_error": "In our tests on over 100 crystals, our DFT code's and VASP's mean charges of an element differed by 0.01 e in the median, and by about 0.3 e at most, in perchlorates, where our DFT code's match a calculation with all the electrons."}, "notes": ["A Bader charge is not an oxidation state: in a salt it's usually smaller, and in an alloy it also counts how the atoms share the space.", "Our own script averages the atoms' charges, and gives any maximum of the density on a bond between two like atoms of a non-metal or metalloid to those atoms.", "Electrons between the atoms, as in an electride, count as an atom's unless the density has a maximum there."], "values": {"mean_charges_e": {"Ti": 1.09, "V": 0.84, "B": -1.38}, "mean_basin_volumes_Å3": {"Ti": 9.6, "V": 10.1, "B": 10.9}}, "structure": {"cell": {"a": 5.846, "c": 3.023}, "sites": [["Ti", "2a", 0, 0, 0], ["V", "4h", 0.1768, 0.6768, 0.5], ["B", "4g", 0.3921, 0.8921, 0]], "relaxed_in": "r²SCAN", "starting_structure": "a calculated one from the Alexandria database"}, "ground_state": {"method": "r²SCAN", "program": "our DFT code", "energy_above_hull_meV_per_atom": 92, "magnetic_order": "none"}, "run_times": {"this_property": ["Our DFT code, r²SCAN single point with Bader charges (10 atoms, 792 k-points): 21 s on 4 vCPUs (AMD EPYC)."]}}